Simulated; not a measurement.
{"material": "amorphous La₀.₉Ga₀.₁O₁.₅ on SiGe", "family": "amorphous insulators on silicon, germanium and other cubic channels", "design": {"channel": "SiGe", "host": "La", "guest": "Ga", "share": 0.1, "nitrogen": 0}, "what": "one periodic stack of amorphous La₀.₉Ga₀.₁O₁.₅ and SiGe(001), with two interfaces", "formula": "Ga4La38Ge44O79Si44", "method": "A stack is periodic, with two abrupt interfaces on SiGe(001), and has no native oxide, interlayer, hydrogen or fixed charge. The insulator has just enough extra anions to take the electrons of the faces' cut bonds. The channel is an unstrained, ordered cell of eight atoms, and not a random alloy. The insulator was melted and quenched between the faces by the learned potential PET-MAD, with every mass set to 25 u, under restraints that keep the channel whole, its back bonds free of anions, the anions apart and the film unpolarised. Then r²SCAN relaxed it for up to about eight steps at one k-point, with the channel's inner planes held, and lined up the two sides by the potentials at their atoms. The insulator's edges are medians over 6 cells of the glass alone, which PET-MAD quenched and r²SCAN relaxed. They are from PBE0 with 1/ε∞ of exact exchange, in one snapshot of PET-MAD's zero-point and 300 K vibrations. The channel's edges are HSE06's at r²SCAN's lattice, with the valence edge raised as spin–orbit coupling raises r²SCAN's. The code is our DFT code, but for the channel's lattice and spin–orbit shift and the glass's ε∞, which are VASP's.", "check_against_measurements": {"summary": "This method failed its check, against internal photoemission from one group on 12 channels and photoemission from seven groups on silicon. Between channels, a change in the insulator's conduction edge over the channel's valence edge was 0.68 eV off (root mean square), where 0.5 was allowed and predicting no change gives 0.70. A change of insulator was 0.69 eV off for electrons, against 0.64, and 0.87 for holes, against 0.92. Without silica, both were about twice as far off as predicting no change. Against internal photoemission, the conduction edges of insulators other than silica lay 0.5 eV too low on silicon, on average, and 0.5 eV too high on germanium. Barriers for holes were 0.7 eV too high on average, and Al₂O₃'s and HfO₂'s on silicon 0.9 to 2.3 eV too high. Nine of the alloy channels weren't compared, SiGe among them. The channel's gap, which the barrier for electrons subtracts, is unchecked, as are the density, the permittivity and the bonds.", "properties": {}}, "caveats": ["The potential feels no long-range field, and it sets where the ions near the interface end up, and so the interface's dipole. Melting eight pairs again in r²SCAN moved their mean barriers by up to 0.7 eV, and the standard errors leave that out.", "A stack has a gap if r²SCAN gives it over 0.3 eV at its one k-point. The others are averaged in, and the mean is unsound if they are the majority.", "By our own rule, a cell is partly crystallised if its cations' strongest Bragg peak is over half a perfect crystal's. Glassy ones have 0.15 to 0.4 of it, and some lie between.", "The hybrid's gaps of these glasses can miss those of real films by about 2 eV either way. Silica's is 9.9 eV against a measured 8.9 (Afanas'ev and Stesmans, 2000)."], "this_stack": {"electron_barrier_ev": 1.68, "hole_barrier_ev": 2.649, "r2scan_gap_at_one_k_point_ev": 0.846}, "mean_of_all_stacks": {"electron_barrier_ev": 2.172, "hole_barrier_ev": 2.157, "percent_with_a_gap": 90.0}, "partly_crystallised": false, "strongest_bragg_peak_of_the_cations": 0.258, "mean_atom_of_the_channel_faces": {"bonds_to_insulator_anions": 2.125, "bonds_to_insulator_cations": 0.0, "bonds_along_the_face": 0.0, "share_with_under_four_bonds": 0.0}, "largest_force_left_ev_angstrom": 0.238, "quench_ps": 13.8, "structure_from_learned_potential": {"lattice_angstrom": [[11.106, 0.0, 0.0], [0.0, 11.106, 0.0], [0.0, 0.0, 31.784]], "sites_fractional": [["Si", 0.023, 0.0157, 0.4367], ["Ge", 0.2281, 0.2387, 0.4356], ["Si", 0.9817, 0.478, 0.4337], ["Ge", 0.2764, 0.7638, 0.4326], ["Si", 0.4387, 0.9863, 0.464], ["Ge", 0.766, 0.2591, 0.4351], ["Si", 0.5197, 0.5276, 0.4387], ["Ge", 0.7293, 0.7497, 0.4286], ["Si", 0.1184, 0.3746, 0.3907], ["Ge", 0.388, 0.1146, 0.4017], ["Si", 0.129, 0.8801, 0.3931], ["Ge", 0.3862, 0.6211, 0.3902], ["Si", 0.6156, 0.3753, 0.3967], ["Ge", 0.8795, 0.1163, 0.3921], ["Si", 0.6016, 0.895, 0.3938], ["Ge", 0.8833, 0.6288, 0.3921], ["Si", 0.0006, 0.2467, 0.3485], ["Ge", 0.2545, 0.0065, 0.3508], ["Si", 0.0081, 0.7532, 0.3495], ["Ge", 0.2472, 0.5004, 0.3493], ["Si", 0.5013, 0.2452, 0.3529], ["Ge", 0.7436, 0.9956, 0.3493], ["Si", 0.5079, 0.7544, 0.3486], ["Ge", 0.7452, 0.4991, 0.3507], ["Si", 0.1223, 0.125, 0.3057], ["Ge", 0.3778, 0.375, 0.3057], ["Si", 0.1223, 0.625, 0.3057], ["Ge", 0.3778, 0.875, 0.3057], ["Si", 0.6223, 0.125, 0.3057], ["Ge", 0.8778, 0.375, 0.3057], ["Si", 0.6223, 0.625, 0.3057], ["Ge", 0.8778, 0.875, 0.3057], ["Si", 0.0027, 0.0, 0.2621], ["Ge", 0.2472, 0.25, 0.2621], ["Si", 0.0027, 0.5, 0.2621], ["Ge", 0.2472, 0.75, 0.2621], ["Si", 0.5027, 0.0, 0.2621], ["Ge", 0.7472, 0.25, 0.2621], ["Si", 0.5027, 0.5, 0.2621], ["Ge", 0.7472, 0.75, 0.2621], ["Si", 0.1223, 0.375, 0.2184], ["Ge", 0.3778, 0.125, 0.2184], ["Si", 0.1223, 0.875, 0.2184], ["Ge", 0.3778, 0.625, 0.2184], ["Si", 0.6223, 0.375, 0.2184], ["Ge", 0.8778, 0.125, 0.2184], ["Si", 0.6223, 0.875, 0.2184], ["Ge", 0.8778, 0.625, 0.2184], ["Si", 0.0027, 0.25, 0.1747], ["Ge", 0.2472, 0.0, 0.1747], ["Si", 0.0027, 0.75, 0.1747], ["Ge", 0.2472, 0.5, 0.1747], ["Si", 0.5027, 0.25, 0.1747], ["Ge", 0.7472, 0.0, 0.1747], ["Si", 0.5027, 0.75, 0.1747], ["Ge", 0.7472, 0.5, 0.1747], ["Si", 0.1223, 0.125, 0.131], ["Ge", 0.3778, 0.375, 0.131], ["Si", 0.1223, 0.625, 0.131], ["Ge", 0.3778, 0.875, 0.131], ["Si", 0.6223, 0.125, 0.131], ["Ge", 0.8778, 0.375, 0.131], ["Si", 0.6223, 0.625, 0.131], ["Ge", 0.8778, 0.875, 0.131], ["Si", 0.0052, 0.0011, 0.0881], ["Ge", 0.2568, 0.2446, 0.0873], ["Si", 0.011, 0.4962, 0.0864], ["Ge", 0.2508, 0.7484, 0.0859], ["Si", 0.5067, 0.0, 0.086], ["Ge", 0.7459, 0.2518, 0.0857], ["Si", 0.5047, 0.5013, 0.0865], ["Ge", 0.7514, 0.746, 0.0884], ["Si", 0.1405, 0.3732, 0.0429], ["Ge", 0.3984, 0.1374, 0.0406], ["Si", 0.124, 0.8771, 0.0444], ["Ge", 0.3918, 0.6362, 0.0403], ["Si", 0.6097, 0.3669, 0.042], ["Ge", 0.8931, 0.1344, 0.0438], ["Si", 0.6315, 0.8722, 0.0438], ["Ge", 0.8886, 0.6275, 0.0452], ["Si", 0.0427, 0.2324, 0.9996], ["Ge", 0.2476, 0.0152, 0.0041], ["Si", 0.9883, 0.7707, 0.0008], ["Ge", 0.2807, 0.4891, 0.9978], ["Si", 0.4764, 0.2825, 0.9818], ["Ge", 0.7826, 0.9827, 0.0047], ["Si", 0.5454, 0.7333, 0.9954], ["Ge", 0.7452, 0.5056, 0.0066], ["La", 0.676, 0.4248, 0.6235], ["La", 0.8105, 0.1972, 0.7154], ["O", 0.0726, 0.8977, 0.6697], ["O", 0.7786, 0.7122, 0.6577], ["O", 0.4675, 0.5193, 0.4862], ["O", 0.8891, 0.8702, 0.9828], ["O", 0.4161, 0.4174, 0.9769], ["O", 0.1943, 0.9339, 0.5708], ["O", 0.3102, 0.9549, 0.9574], ["O", 0.1862, 0.0953, 0.8457], ["O", 0.7593, 0.9527, 0.5752], ["La", 0.0157, 0.5182, 0.923], ["O", 0.1609, 0.6958, 0.79], ["La", 0.9995, 0.2675, 0.6251], ["O", 0.1359, 0.125, 0.9825], ["O", 0.6443, 0.6269, 0.9832], ["La", 0.9597, 0.6782, 0.8097], ["O", 0.9237, 0.6826, 0.5577], ["O", 0.3674, 0.4288, 0.5774], ["O", 0.5751, 0.1179, 0.8836], ["O", 0.997, 0.8889, 0.8272], ["O", 0.9762, 0.1935, 0.5557], ["La", 0.6442, 0.6312, 0.5245], ["O", 0.3471, 0.7432, 0.8617], ["O", 0.0033, 0.2925, 0.955], ["La", 0.2901, 0.5686, 0.6327], ["O", 0.6028, 0.269, 0.9555], ["Ga", 0.0395, 0.3991, 0.8259], ["La", 0.1621, 0.7405, 0.7143], ["O", 0.3325, 0.7609, 0.6639], ["La", 0.1787, 0.3336, 0.7168], ["La", 0.4918, 0.2901, 0.7077], ["La", 0.9764, 0.1044, 0.8167], ["O", 0.2124, 0.7141, 0.4818], ["O", 0.0272, 0.523, 0.48], ["La", 0.6567, 0.0759, 0.6247], ["O", 0.4126, 0.7033, 0.7753], ["O", 0.976, 0.9536, 0.4806], ["La", 0.3317, 0.2013, 0.8041], ["La", 0.5486, 0.7548, 0.8231], ["O", 0.9452, 0.7175, 0.7363], ["O", 0.8701, 0.6724, 0.885], ["O", 0.4732, 0.9772, 0.6468], ["O", 0.3178, 0.3598, 0.6613], ["O", 0.8673, 0.0688, 0.8767], ["O", 0.536, 0.2757, 0.8142], ["La", 0.7799, 0.8565, 0.7293], ["O", 0.5236, 0.5653, 0.6519], ["O", 0.0968, 0.5365, 0.8554], ["O", 0.308, 0.329, 0.8655], ["O", 0.044, 0.7124, 0.9585], ["La", 0.2579, 0.99, 0.636], ["O", 0.889, 0.4618, 0.6222], ["Ga", 0.3737, 0.2943, 0.6106], ["O", 0.9474, 0.0466, 0.7427], ["La", 0.9228, 0.5454, 0.6922], ["La", 0.6388, 0.0836, 0.8141], ["O", 0.7645, 0.2111, 0.4887], ["O", 0.9171, 0.4704, 0.7953], ["O", 0.5059, 0.7904, 0.9506], ["La", 0.2582, 0.4871, 0.5204], ["O", 0.3889, 0.2071, 0.9467], ["O", 0.6811, 0.3962, 0.7184], ["O", 0.8002, 0.2115, 0.7907], ["La", 0.7126, 0.4127, 0.7998], ["O", 0.7896, 0.2363, 0.6374], ["O", 0.7005, 0.8891, 0.7981], ["O", 0.2498, 0.651, 0.5663], ["O", 0.6703, 0.6191, 0.783], ["O", 0.3932, 0.441, 0.754], ["O", 0.7217, 0.4612, 0.5523], ["O", 0.7785, 0.7781, 0.4831], ["O", 0.2725, 0.1726, 0.5936], ["O", 0.2081, 0.9442, 0.7431], ["O", 0.4075, 0.8397, 0.4565], ["O", 0.1429, 0.8609, 0.8947], ["La", 0.224, 0.8827, 0.824], ["O", 0.0441, 0.66, 0.6379], ["La", 0.521, 0.0275, 0.9416], ["La", 0.943, 0.8768, 0.8995], ["O", 0.5246, 0.7412, 0.5651], ["La", 0.693, 0.5804, 0.9066], ["La", 0.5319, 0.5924, 0.7284], ["O", 0.8137, 0.4708, 0.9567], ["La", 0.3378, 0.8129, 0.5376], ["O", 0.2146, 0.5326, 0.9492], ["Ga", 0.9947, 0.5681, 0.5933], ["La", 0.8072, 0.2304, 0.9177], ["La", 0.2771, 0.753, 0.9294], ["La", 0.5589, 0.772, 0.6398], ["O", 0.5327, 0.2619, 0.628], ["O", 0.5805, 0.8045, 0.7128], ["O", 0.8761, 0.3812, 0.448], ["La", 0.9086, 0.8376, 0.6236], ["O", 0.1233, 0.1394, 0.6736], ["O", 0.345, 0.1683, 0.7323], ["O", 0.5345, 0.552, 0.8625], ["O", 0.6362, 0.62, 0.4464], ["O", 0.241, 0.2928, 0.4881], ["O", 0.3304, 0.0191, 0.4965], ["La", 0.8951, 0.362, 0.5257], ["Ga", 0.0824, 0.017, 0.7114], ["La", 0.171, 0.1169, 0.5314], ["O", 0.4341, 0.99, 0.8027], ["O", 0.1098, 0.1271, 0.4519], ["La", 0.7634, 0.0006, 0.507], ["O", 0.7311, 0.0378, 0.9559], ["O", 0.0056, 0.2944, 0.8696], ["La", 0.2988, 0.5524, 0.815], ["O", 0.1545, 0.3334, 0.7911], ["O", 0.0739, 0.44, 0.568], ["O", 0.9697, 0.3357, 0.6973], ["O", 0.7258, 0.3856, 0.8774], ["O", 0.1456, 0.5335, 0.7004], ["La", 0.4404, 0.9631, 0.7291], ["La", 0.9975, 0.7359, 0.4951], ["La", 0.1866, 0.2096, 0.906], ["O", 0.7903, 0.9785, 0.6682], ["O", 0.6077, 0.1089, 0.7277], ["O", 0.5657, 0.9963, 0.4878], ["La", 0.5059, 0.3332, 0.8853]]}, "structure_after_r2scan": {"lattice_angstrom": [[11.106, 0.0, 0.0], [0.0, 11.106, 0.0], [0.0, 0.0, 31.784]], "sites_fractional": [["Si", 0.0157, 0.0118, 0.4345], ["Ge", 0.2163, 0.2429, 0.4348], ["Si", 0.9729, 0.4873, 0.4344], ["Ge", 0.2711, 0.7702, 0.4302], ["Si", 0.4233, 0.9967, 0.4676], ["Ge", 0.7607, 0.2643, 0.4314], ["Si", 0.5135, 0.5343, 0.4388], ["Ge", 0.7238, 0.7532, 0.4296], ["Si", 0.1119, 0.3824, 0.391], ["Ge", 0.3807, 0.1205, 0.404], ["Si", 0.1237, 0.8797, 0.3909], ["Ge", 0.3842, 0.6281, 0.3893], ["Si", 0.6115, 0.3816, 0.3962], ["Ge", 0.8733, 0.1171, 0.3908], ["Si", 0.5982, 0.897, 0.3934], ["Ge", 0.8744, 0.6337, 0.3924], ["Si", 0.9994, 0.2476, 0.3485], ["Ge", 0.2541, 0.0078, 0.3509], ["Si", 0.0038, 0.7508, 0.3487], ["Ge", 0.2472, 0.5011, 0.349], ["Si", 0.4991, 0.246, 0.3533], ["Ge", 0.7413, 0.9925, 0.3483], ["Si", 0.5086, 0.756, 0.3477], ["Ge", 0.7441, 0.4997, 0.3501], ["Si", 0.1223, 0.125, 0.3057], ["Ge", 0.3778, 0.375, 0.3057], ["Si", 0.1223, 0.625, 0.3057], ["Ge", 0.3778, 0.875, 0.3057], ["Si", 0.6223, 0.125, 0.3057], ["Ge", 0.8778, 0.375, 0.3057], ["Si", 0.6223, 0.625, 0.3057], ["Ge", 0.8778, 0.875, 0.3057], ["Si", 0.0027, 0.0, 0.2621], ["Ge", 0.2472, 0.25, 0.2621], ["Si", 0.0027, 0.5, 0.2621], ["Ge", 0.2472, 0.75, 0.2621], ["Si", 0.5027, 0.0, 0.2621], ["Ge", 0.7472, 0.25, 0.2621], ["Si", 0.5027, 0.5, 0.2621], ["Ge", 0.7472, 0.75, 0.2621], ["Si", 0.1223, 0.375, 0.2184], ["Ge", 0.3778, 0.125, 0.2184], ["Si", 0.1223, 0.875, 0.2184], ["Ge", 0.3778, 0.625, 0.2184], ["Si", 0.6223, 0.375, 0.2184], ["Ge", 0.8778, 0.125, 0.2184], ["Si", 0.6223, 0.875, 0.2184], ["Ge", 0.8778, 0.625, 0.2184], ["Si", 0.0027, 0.25, 0.1747], ["Ge", 0.2472, 0.0, 0.1747], ["Si", 0.0027, 0.75, 0.1747], ["Ge", 0.2472, 0.5, 0.1747], ["Si", 0.5027, 0.25, 0.1747], ["Ge", 0.7472, 0.0, 0.1747], ["Si", 0.5027, 0.75, 0.1747], ["Ge", 0.7472, 0.5, 0.1747], ["Si", 0.1223, 0.125, 0.131], ["Ge", 0.3778, 0.375, 0.131], ["Si", 0.1223, 0.625, 0.131], ["Ge", 0.3778, 0.875, 0.131], ["Si", 0.6223, 0.125, 0.131], ["Ge", 0.8778, 0.375, 0.131], ["Si", 0.6223, 0.625, 0.131], ["Ge", 0.8778, 0.875, 0.131], ["Si", 0.0006, 0.0018, 0.0884], ["Ge", 0.2529, 0.2475, 0.0885], ["Si", 0.0077, 0.4973, 0.087], ["Ge", 0.2493, 0.7479, 0.0865], ["Si", 0.5045, 0.0007, 0.0861], ["Ge", 0.7433, 0.2536, 0.0867], ["Si", 0.5035, 0.501, 0.0868], ["Ge", 0.7495, 0.7465, 0.0881], ["Si", 0.1333, 0.3714, 0.044], ["Ge", 0.3867, 0.1342, 0.0423], ["Si", 0.1164, 0.8719, 0.0461], ["Ge", 0.3834, 0.6302, 0.0404], ["Si", 0.6024, 0.361, 0.0427], ["Ge", 0.8823, 0.1318, 0.0439], ["Si", 0.6229, 0.8685, 0.0433], ["Ge", 0.8826, 0.6224, 0.0445], ["Si", 0.0347, 0.2283, 0.0021], ["Ge", 0.2361, 0.0107, 0.007], ["Si", 0.9817, 0.7675, 0.0019], ["Ge", 0.2707, 0.4838, 0.9977], ["Si", 0.4515, 0.2636, 0.9836], ["Ge", 0.7715, 0.9799, 0.0044], ["Si", 0.5333, 0.7265, 0.9954], ["Ge", 0.7351, 0.4996, 0.008], ["La", 0.6129, 0.4165, 0.6166], ["La", 0.7536, 0.1913, 0.7162], ["O", 0.0148, 0.8977, 0.6663], ["O", 0.7149, 0.7036, 0.6605], ["O", 0.443, 0.5157, 0.4823], ["O", 0.8814, 0.8676, 0.9861], ["O", 0.4022, 0.4033, 0.9776], ["O", 0.1418, 0.9205, 0.5628], ["O", 0.3048, 0.9415, 0.9633], ["O", 0.1368, 0.0957, 0.8367], ["O", 0.7261, 0.9488, 0.5738], ["La", 0.0001, 0.5101, 0.9232], ["O", 0.1125, 0.7006, 0.7877], ["La", 0.9382, 0.2625, 0.6243], ["O", 0.1233, 0.1184, 0.9848], ["O", 0.6339, 0.6203, 0.9856], ["La", 0.9122, 0.6822, 0.8106], ["O", 0.8651, 0.6738, 0.5585], ["O", 0.3165, 0.4239, 0.5754], ["O", 0.5347, 0.1008, 0.882], ["O", 0.9566, 0.8864, 0.8307], ["O", 0.9299, 0.1889, 0.5514], ["La", 0.6498, 0.6575, 0.5283], ["O", 0.307, 0.7303, 0.8606], ["O", 0.9926, 0.2913, 0.9584], ["La", 0.2208, 0.5595, 0.6284], ["O", 0.5795, 0.2404, 0.9591], ["Ga", 0.9896, 0.4043, 0.8275], ["La", 0.1015, 0.7346, 0.7117], ["O", 0.2746, 0.7435, 0.6598], ["La", 0.1203, 0.3296, 0.7151], ["La", 0.4377, 0.2876, 0.704], ["La", 0.9282, 0.094, 0.8161], ["O", 0.2047, 0.7158, 0.478], ["O", 0.0136, 0.535, 0.4811], ["La", 0.6004, 0.0654, 0.622], ["O", 0.3668, 0.6925, 0.7752], ["O", 0.9764, 0.9565, 0.4804], ["La", 0.2808, 0.2157, 0.8016], ["La", 0.5114, 0.7442, 0.8211], ["O", 0.8915, 0.7135, 0.7356], ["O", 0.837, 0.6708, 0.887], ["O", 0.411, 0.9655, 0.6407], ["O", 0.2539, 0.357, 0.6577], ["O", 0.9056, 0.0831, 0.8904], ["O", 0.4862, 0.2769, 0.8167], ["La", 0.7165, 0.84, 0.7295], ["O", 0.4703, 0.5472, 0.6511], ["O", 0.0575, 0.5437, 0.8538], ["O", 0.2637, 0.3104, 0.8692], ["O", 0.0342, 0.716, 0.9578], ["La", 0.1979, 0.9811, 0.6311], ["O", 0.8232, 0.459, 0.6252], ["Ga", 0.3141, 0.288, 0.6085], ["O", 0.9007, 0.046, 0.7421], ["La", 0.8552, 0.5356, 0.6957], ["La", 0.5772, 0.0811, 0.8101], ["O", 0.7448, 0.2163, 0.4841], ["O", 0.8624, 0.4726, 0.7991], ["O", 0.4946, 0.7755, 0.9491], ["La", 0.2435, 0.4902, 0.5139], ["O", 0.3632, 0.1928, 0.9482], ["O", 0.6274, 0.3895, 0.722], ["O", 0.7479, 0.2039, 0.7924], ["La", 0.6585, 0.414, 0.8022], ["O", 0.7276, 0.229, 0.6353], ["O", 0.6588, 0.8887, 0.7996], ["O", 0.1905, 0.656, 0.5582], ["O", 0.6316, 0.6269, 0.7745], ["O", 0.3378, 0.4299, 0.7537], ["O", 0.6859, 0.4652, 0.5485], ["O", 0.7781, 0.7911, 0.482], ["O", 0.217, 0.1638, 0.5913], ["O", 0.1584, 0.9403, 0.7364], ["O", 0.3945, 0.8515, 0.4564], ["O", 0.1301, 0.8874, 0.8971], ["La", 0.1865, 0.8828, 0.8229], ["O", 0.9855, 0.6587, 0.6385], ["La", 0.5064, 0.0179, 0.9429], ["La", 0.9268, 0.8787, 0.9046], ["O", 0.4927, 0.7358, 0.5645], ["La", 0.6683, 0.5713, 0.9079], ["La", 0.4783, 0.5821, 0.727], ["O", 0.7976, 0.4595, 0.9572], ["La", 0.3149, 0.815, 0.5362], ["O", 0.2031, 0.5341, 0.9504], ["Ga", 0.9296, 0.5615, 0.5968], ["La", 0.7894, 0.2359, 0.9233], ["La", 0.2555, 0.7552, 0.9295], ["La", 0.4959, 0.7589, 0.6406], ["O", 0.4718, 0.2508, 0.625], ["O", 0.5163, 0.8033, 0.7123], ["O", 0.8728, 0.3828, 0.4464], ["La", 0.8472, 0.8315, 0.6263], ["O", 0.0663, 0.1371, 0.6697], ["O", 0.2882, 0.1706, 0.7287], ["O", 0.5265, 0.55, 0.8561], ["O", 0.6279, 0.6263, 0.4504], ["O", 0.2122, 0.2927, 0.4881], ["O", 0.3158, 0.0226, 0.5014], ["La", 0.8623, 0.3682, 0.5243], ["Ga", 0.0294, 0.016, 0.7083], ["La", 0.1297, 0.1124, 0.5274], ["O", 0.3778, 0.9901, 0.7992], ["O", 0.1057, 0.1226, 0.4469], ["La", 0.7553, 0.0118, 0.5076], ["O", 0.7227, 0.0234, 0.9538], ["O", 0.968, 0.321, 0.8768], ["La", 0.2471, 0.5546, 0.8129], ["O", 0.0971, 0.3358, 0.7908], ["O", 0.0188, 0.436, 0.5748], ["O", 0.9096, 0.3279, 0.6972], ["O", 0.6832, 0.3694, 0.8817], ["O", 0.0852, 0.5269, 0.6987], ["La", 0.3786, 0.9645, 0.7263], ["La", 0.0063, 0.7432, 0.5096], ["La", 0.1353, 0.1831, 0.9037], ["O", 0.7264, 0.9705, 0.6683], ["O", 0.5477, 0.1096, 0.7267], ["O", 0.5535, 0.0029, 0.4894], ["La", 0.4663, 0.3151, 0.8885]]}, "definitions": "The barrier for holes is the channel's valence edge less the insulator's, and that for electrons is the insulator's conduction edge less the channel's. By our own rule, the glass's valence edge passes over one filled level for every 20 anions, which in oxides usually puts it 0.2 to 0.7 eV under the highest, and with nitrogen can put it further. Its conduction edge passes over up to as many empty levels that are spread over fewer than ten atoms.", "run_times": ["r²SCAN and HSE06 on the channel's crystal in our DFT code (8 atoms): 40 s on 16 vCPUs (AMD EPYC).", "melt, quench and vibrations of the glass with PET-MAD, 6 runs (95 atoms): 1,772 to 2,278 s each on 4 vCPUs (AMD EPYC, Intel Xeon).", "r²SCAN relaxation of the glass in our DFT code, 6 runs (95 atoms): 140 to 1,035 s each on 16 vCPUs (AMD EPYC).", "levels of the glass in our DFT code, once with HSE06 and twice with dielectric-dependent PBE0, 6 runs (95 atoms): 300 to 562 s each on 16 vCPUs (AMD EPYC, Intel Xeon).", "melt and quench of the insulator on the channel with PET-MAD, 10 runs (209 atoms): 500 to 1,359 s each on 16 vCPUs (AMD EPYC, Intel Xeon).", "r²SCAN relaxation of the stack in our DFT code, 10 runs (209 atoms): 167 to 677 s each on 16 vCPUs (AMD EPYC, Intel Xeon)."]}